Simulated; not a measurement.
{"formula": "BaZr2F10", "space_group": "C2/c", "property": "point defect", "of": {"defect": "Co on Zr's site"}, "method": {"name": "r²SCAN supercell at one k-point, searched from several starting structures in PBEsol, corrected for its size, and set against HSE06's band edges", "program": "VASP 6.6.1, with our DFT code for the band edges and the permittivity, and pydefect 0.10.1 for the correction", "known_error": "Twenty-nine levels of Ti to Cu, nearly all in tetrahedral semiconductors, were 0.2 eV from measured ones on average, but both in gaps of over 3.5 eV were 0.8 too high; formation energies were 0.5 eV off for Schottky and Frenkel pairs, nearly all in halides, and a like calculation of neutral oxygen vacancies was 0.8 eV off."}, "notes": ["Charges from +3 to −3 were calculated, in a supercell of 78 atoms whose images lie 11.5 Å apart. There, at one mean-value k-point, away from Γ, VASP relaxed 42 defect structures with PBEsol, and then, with r²SCAN, the best at each charge that the defect held. A relaxation stops, often at its first step in the second functional, once it is predicted to gain under 4 meV more in the first or 8 meV in the second, and that gain is counted. One that runs out of steps may have up to 50 meV left. The size correction (after Kumagai and Oba) uses a static permittivity of 7.5 to 8.8 by axis.", "Only the nearest neighbours are listed, so longer bonds may be left out.", "The remaining notes are on the crystal's structure and ground state.", "The gap of a halide in r²SCAN is typically 25 to 35% too narrow, by our tests."], "caution": "Some of these results are doubtful; see the notes after them.", "values": {"stable_charges": null, "transition_levels": null, "formation_energy_with_fermi_level_at_valence_band_top_eV": null, "formation_energy_with_fermi_level_in_mid_gap_eV": null}, "structure": {"cell": {"a": 6.074, "b": 15.644, "c": 8.779, "beta": 106.65}, "sites": [["Ba", "4e", 0, 0.0699, 0.25], ["Zr", "8f", 0.1874, 0.3447, 0.0972], ["F", "4e", 0, 0.2988, 0.25], ["F", "4e", 0, 0.7987, 0.25], ["F", "8f", 0.1121, 0.3602, 0.5636], ["F", "8f", 0.1487, 0.2068, 0.0701], ["F", "8f", 0.194, 0.0552, 1.0001], ["F", "8f", 0.2412, 0.4328, 0.2663]], "relaxed_in": "r²SCAN", "starting_structure": "a measured one from the Crystallography Open Database"}, "ground_state": {"method": "r²SCAN", "program": "our DFT code", "energy_above_hull_meV_per_atom": 14, "magnetic_order": "none"}, "notes_on_the_results": {"notes": ["The band edges are HSE06's, by our DFT code, 8.3 eV apart. Aligned by the mean electrostatic potential, HSE06's valence-band top lies 1.04 eV below r²SCAN's, and its conduction-band bottom 0.49 eV above r²SCAN's, whose gap is 6.77 eV with the supercell's settings. Unless it is said below, a deep level stays put while those edges move, so its depth changes by that edge's shift.", "The defect's levels aren't settled, since at a charge of +3 and +2 a run didn't finish or didn't settle, and at a charge of −3 the whole cell rearranged. Started from the same rearrangement, the perfect supercell gains nothing that matters in PBEsol, so the rearrangement is the defect's own, and reaches too far for this cell.", "The study goes on without counting those runs of the defect, so none of the numbers below is settled. That leaves no calculated state at a charge of +3 and +2, though one there may be stable. It may lie far lower, so any formation energy below may be far too high, and any charge beyond those that were calculated is a guess. As the Fermi level rises through the gap, the defect's charge goes from +1 to 0, then −1, then −2. (+1/0) lies 1.39 eV above the valence-band top and 6.90 eV below the conduction-band bottom. (0/−1) lies 3.02 eV above the valence-band top and 5.27 eV below the conduction-band bottom. (−1/−2) lies 5.34 eV above the valence-band top and 2.96 eV below the conduction-band bottom.", "At a charge of −1, with four unpaired electrons and 82% of the atoms' spin on one Co, it has 5 F at 1.79 to 2.05 Å, where Zr had 7 F at 1.97 to 2.18 Å (of which 2 F are now 2.48 to 2.53 Å away), and lies 0.3 Å off the site. At a charge of −2, with three unpaired electrons and 93% of the atoms' spin on one Co, it has 5 F at 1.95 to 2.15 Å, where Zr had 7 F at 1.97 to 2.18 Å (of which 2 F are now 2.41 to 2.51 Å away). At a charge of 0, with one unpaired electron and 84% of the atoms' spin on one Co, it has 6 F at 1.75 to 1.87 Å, where Zr had 7 F at 1.97 to 2.18 Å (of which 1 F is now 3.39 Å away), and lies 0.4 Å off the site, and 3 F atoms have moved 1.0 Å off their sites. At a charge of +1, with two unpaired electrons and 58% of the atoms' spin on one Co, it has 6 F at 1.73 to 1.83 Å, where Zr had 7 F at 1.97 to 2.18 Å (of which 1 F is now 3.19 Å away), and lies 0.4 Å off the site, and 3 F atoms have moved 0.7 to 0.8 Å off their sites.", "Formation energy, not settled: 0.19 eV with the Fermi level in mid-gap (−0.08 eV at the valence-band top and −6.92 eV at the conduction-band bottom), under the conditions of growth that favour the defect most, with chemical potentials, counted from the elements at 0 K, of −5.48 eV for Co and −15.87 eV for Zr, in equilibrium with solid BaZrF₆ from the Materials Project and solid BaCoF₆ (structure by analogy). Where the energy is below zero, the defect would form until it had moved the Fermi level. These energies put the crystal 14 meV per atom above its competing phases of other formulas, which is within the functional's error, so it is taken as level with them, which narrows the chemical potentials' range or fixes them.", "At a charge of −2 the defect can capture a hole from the valence-band top, which frees 5.34 eV. Its luminescence isn't settled, since its levels aren't, so these numbers are only for information. The atoms then move, by 4.2 amu^½ Å in mass-weighted distance, and give 1.46 eV to phonons, so the emission peaks at 3.88 eV. Of that relaxation, 0.56 eV is the correction for the cell's size, mostly for the ions' polarisation beyond it. The motion and its forces are only those within the cell. By the forces that set off that motion, the phonons' mean energy is 54 meV, and so the Huang–Rhys factor is 27. That makes the band 0.66 eV wide at half its height in the cold, and 0.75 eV at 300 K. The two states' parabolas cross 2.6 eV up, which is the classical barrier to capture without light. Any error in HSE06's gap passes into these energies.", "At a charge of +3, +2, 0 and −3 at least one starting structure didn't settle, or rearranged the whole cell, and is left out. Where Co has a partly filled d or f shell, its levels are less sure, since r²SCAN misplaces such a shell.", "These further numbers aren't settled. Another state at a charge of −3 isn't counted, since the whole cell rearranged. If it is counted, then by r²SCAN's own states, at +2, +1, 0, −1, −2 and −3, the uncounted state at a charge of −3 misses being stable by 0.86 eV."]}, "run_times": {"this_property": ["Our DFT code, r²SCAN single point (26 atoms, 24 k-points): 19 s on 4 vCPUs (AMD EPYC).", "Our DFT code, HSE06 single point with band energies (26 atoms, 12 k-points, bands at 2 k-points): 95 s on 16 vCPUs (AMD EPYC).", "Our DFT code, r²SCAN single point with band energies (26 atoms, 60 k-points, bands at 4 k-points): 10 s on 16 vCPUs (AMD EPYC).", "Our DFT code, r²SCAN DFPT Γ-point phonons, permittivity and Born charges with their ground state (26 atoms, 24 k-points, further k-points of its own for the field's response): 78 s on 16 vCPUs (AMD EPYC).", "pydefect, finite-size charge corrections, 35 runs: 2 to 3 s each on 4 vCPUs, summing to 74 s.", "Its runs, timed or not, include those on the perfect crystal, and any on an element, but not those behind its hull of competing phases."]}}